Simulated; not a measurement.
{"property": "capture of carriers at a defect's level", "host": "monoclinic HfO₂", "formula": "HfO2", "space_group": "P2_1/c", "defect": "F on a site of O next to Sr on a site of Hf", "symbol": "F_O–Sr_Hf", "level": "(+1/0)", "lies_on": "site 2 of O's 2 kinds (3 Hf at a mean 2.08 Å in the crystal)", "method": "Every value is calculated by DFT, and not measured, in our plane-wave PAW DFT code. Each is under its method's name: the screened hybrid HSE06; DD-r²SCAN, which is r²SCAN with a share of 1/ε∞ = 0.22 of unscreened exact exchange; the middle-range hybrid HISS; or plain r²SCAN, whose gap is too narrow. The cell has 144 sites, on r²SCAN's lattice, with one mean-value k-point and smooth cutoffs centred on 510 eV (HSE06 and HISS) and 570 eV (DD-r²SCAN and r²SCAN). Each charge's start came from a search of many sites, shapes and spins in r²SCAN and HSE06, on an earlier build. HSE06 relaxed those starts. To find two states that a downhill path joins, one charge's structure is then given the other charge and relaxed. Each method relaxed both states at those spins, and followed each along the line through the minima, with closed shells kept unpolarised. Lower electronic states were searched for at both minima's structures, and not at the other points. The points take a looser SCF tolerance than the default, which moved a test's energy by under 0.2 meV. Where the carrier leaves its orbital on the defect, the difference of the two curves is extended as a straight line. Levels have Kumagai and Oba's correction (Phys. Rev. B 89, 195205), and count from that method's own band edges. The ions beyond the cell are added, as a second vibration that a point charge displaces, to the relaxation energies, Huang–Rhys factors, light, barriers and cross-sections. Cross-sections follow Alkauskas, Yan and Van de Walle (Phys. Rev. B 90, 075202), on each method's anharmonic curves. All take HSE06's electron–phonon coupling with the bands within 26 meV of the edge, uncorrected for the cell's charge, and a point charge's Sommerfeld factor at HSE06's harmonic mean mass. That analysis is by our own code. There is no spin–orbit coupling, dispersion term, vibrational entropy or narrowing of the gap by vibrations.", "lab_check": {"result": "This kind missed most of the marks that were set before it was compared with measurements. Only its levels passed. The figures are HSE06's, mostly for Si, Ge and GaN, and no gate oxide or silicon nitride was checked.", "levels": "Passed in HSE06 and DD-r²SCAN, and missed in the other two. 55 of 57 were found, and missed by 0.13 eV on average (10% of the gap), and by up to 0.67. DD-r²SCAN's missed by 0.13, HISS's by 0.18 and r²SCAN's by 0.28. Differences within a host missed by 0.14 eV, which is 90% of their mean size, though those over 0.2 eV had the right sign in 93% of pairs. The only three in oxides (Ga₂O₃ and ZnO) were all about 0.4 eV too shallow (34 to 71% of their depth). HSE06's gaps of GaN and AlN are 8% too narrow, and the other hybrids' 5 to 16% too wide. Oxides' gaps may be further off.", "relaxation_energies": "Missed. 20 were too large by 0.17 eV on average (53% of the measured mean), as an offset and not a factor, and the other hybrids' were larger still. In GaN about 0.07 eV of that comes from how the measured ones are defined. Changes within a host were good to 28%, and those over 0.1 eV had the right sign in 96% of pairs. Ten phonon energies were 37% too low, largely as they leave out the ions beyond the cell.", "light": "Missed. All 16 energies were too low, by 0.45 eV on average (17%; DD-r²SCAN's missed by 12% and HISS's by 11%) and by up to 1.3 in ZnO, though changes over 0.2 eV within a host all had the right sign. Ten widths in GaN were within 11% on average, but their order was unreliable.", "cross_sections": "Missed badly. 30 of 44 got a value. The 16 that release under three times their relaxation energy were off by a median factor of 10, and by up to 10⁵. The other 14 were off by a median factor of about 6,000, and by up to 10¹⁰ or more, nearly all too low, as were all 7 at attractive centres.", "barriers": "Missed. The cross-sections' own had a value for only 11, which missed by 0.02 eV on average, or as much as their size. Of the 16 classical barriers on the curves, 8 were under 0.1 eV, and the rest were 0.12 to 2.3 eV. So a high barrier or a small cross-section here doesn't show that the real capture is slow."}, "known_error": "A random sample, of 69 levels of 25 defects, was repeated in HSE06 in a cell about twice as large, at one k-point. In gaps over 2 eV the levels moved by 0.3% of the gap on average, the relaxation energies by 1.5% of their mean and the barriers by 5% of theirs. In narrower gaps those were 1.3%, 7% and 27%, the last mostly in a few cases. Cross-sections typically moved under twofold, but at worst by over 10⁵ (in Ge). By the later, fuller set of those repeats, about one in nine distances between the minima, and one in seven Huang–Rhys factors, moved by 10% or more. Searching 26 crossings in all coordinates changed their barriers by about 20% of their mean, and lowered 5 by over 0.1 eV. In a small cell, VASP's HSE06 repeated 172 sums of the two relaxation energies to 0.3% of their mean in the wider gaps, and to 0.5% in the narrower. In one more it ended in another electronic state, and was 55% higher. A barrier that rests on an extended curve is rough. Searching 61 defects again, with three times the random moves, found a lower state at 7 of their 183 stable charges (4%).", "definitions": "Q is the mass-weighted distance along the straight line from the higher charge's minimum (x = 0) to the lower's (x = 1). A charge's relaxation energy is its energy at the other's structure above its own minimum. Its phonon energy is from the cell's curvature along Q about that minimum, and its Huang–Rhys factor counts the phonons in its relaxation. A barrier on the curves is the least classical energy at which the two states meet, with the carrier at its band's edge. Tunnelling or a crossing off the line can make a real activation energy far lower, and a repulsive centre's field adds to it. Marcus's is (released − λ)²/4λ, for the mean relaxation energy λ, where the two are within twofold. A capture is inverted if it releases more than the final charge's relaxation energy. Light's energies are vertical ones, between the level and that band's edge. They're given where they lie in the gap and both charges keep the carrier on the defect, and don't show that it glows. A width is at half height, for a Gaussian. It takes one vibration along the line for all those in the cell, and so is narrower than they would give wherever soft and stiff ones both take part. A cross-section is for direct capture by many phonons alone, into one final structure, and is the coefficient over √(3kT/m), with the density-of-states mass. It leaves out capture through excited or hydrogen-like states, other vibrations, Auger capture and light, so a real one can be far larger. The carrier is taken to be in its band, though many oxides trap holes by themselves. A host's atom between the sites, with an empty site beside it, has sometimes just swung aside by about 1 Å, with its bonds whole. A small v is a vacancy.", "notes_with_values_in_HSE06_unless_they_name_another_method": ["In this host HSE06 traps a hole with no defect, about 0.11 eV from its band's edge. So a defect binds one only by as much as its level is deeper than that.", "Some of these results are doubtful; see the notes after them."], "band_gap_eV": {"HSE06": 5.72, "DD-r²SCAN": 6.58, "HISS": 6.58, "r²SCAN": 4.59}, "level_above_valence_band_eV": {"HSE06": 0.98, "DD-r²SCAN": 1.26, "HISS": 1.54, "r²SCAN": 0.0}, "distance_between_the_minima_u½Å": {"HSE06": 5.08, "DD-r²SCAN": 5.11, "HISS": 5.25, "r²SCAN": 5.25}, "longest_move_of_an_atom_Å": {"HSE06": 0.54, "DD-r²SCAN": 0.54, "HISS": 0.58, "r²SCAN": 0.52}, "part_of_each_relaxation_energy_from_ions_beyond_the_cell_eV": 0.28, "states": [{"charge": 1, "net_spin_μB": 0, "structure_in_HSE06": "One O lies between the sites, with 1 O at 1.46 Å, 3 Hf at 2.08 to 2.87 Å and 1 Sr at 2.74 Å. One F lies on a 3-fold site of O, with 2 Hf at 2.07 to 2.22 Å, 1 Sr at 2.28 Å and 3 O at 2.44 to 2.68 Å. One Sr lies 0.32 Å from a 7-fold site of Hf, with 1 F at 2.28 Å and 6 O at 2.29 to 2.74 Å. A 3-fold site of O is empty, 1.00 Å from the O, 2.93 Å from the F and 1.77 Å from the Sr.", "relaxation_is_a_rough_one_from_an_extended_curve_in": "HISS", "relaxation_energy_eV": {"HSE06": 2.07, "DD-r²SCAN": 2.23, "HISS": 3.05, "r²SCAN": 0.87}, "phonon_energy_meV": {"HSE06": 43, "DD-r²SCAN": 42, "HISS": 45, "r²SCAN": 38}, "Huang_Rhys_factor": {"HSE06": 45.0, "DD-r²SCAN": 49.0, "HISS": 65.0, "r²SCAN": 19.0}}, {"charge": 0, "net_spin_μB": 1, "structure_in_HSE06": "One F lies on a 3-fold site of O, with 2 Hf at 2.07 to 2.21 Å, 1 Sr at 2.29 Å and 3 O at 2.43 to 2.66 Å. One Sr lies on a 7-fold site of Hf, with 1 F at 2.29 Å and 6 O at 2.30 to 2.46 Å. Those two atoms are 2.29 Å apart.", "relaxation_energy_eV": {"HSE06": 4.29, "DD-r²SCAN": 4.41, "HISS": 4.73, "r²SCAN": 3.94}, "phonon_energy_meV": {"HSE06": 30, "DD-r²SCAN": 30, "HISS": 30, "r²SCAN": 26}, "Huang_Rhys_factor": {"HSE06": 140.0, "DD-r²SCAN": 140.0, "HISS": 150.0, "r²SCAN": 140.0}}], "electron_capture": {"reaction": "F_O–Sr_Hf(+1) + e⁻ → F_O–Sr_Hf(0)", "centre": "attractive", "energy_released_eV": {"HSE06": 4.74, "DD-r²SCAN": 5.32, "HISS": 5.03, "r²SCAN": 4.59}, "barrier_rests_on_an_extended_curve_in": "HSE06, DD-r²SCAN, HISS and r²SCAN", "barrier_on_the_curves_eV": {"HSE06": 0.02, "DD-r²SCAN": 0.06, "HISS": 0.01, "r²SCAN": 0.03}, "Marcus's_barrier_eV": {"DD-r²SCAN": 0.3, "HISS": 0.08}, "emitted_light_eV": {"HSE06": 0.45, "DD-r²SCAN": 0.91, "HISS": 0.31, "r²SCAN": 0.65}, "no_cross_section": "No usable electron–phonon coupling was obtained."}, "hole_capture": {"reaction": "F_O–Sr_Hf(0) + h⁺ → F_O–Sr_Hf(+1)", "centre": "neutral", "energy_released_eV": {"HSE06": 0.98, "DD-r²SCAN": 1.26, "HISS": 1.54, "r²SCAN": 0.0}, "Marcus's_barrier_eV": {"DD-r²SCAN": 0.32, "HISS": 0.35}, "absorbed_light_that_frees_the_carrier_eV": {"HSE06": 5.27, "DD-r²SCAN": 5.67, "HISS": 6.27, "r²SCAN": 3.93}, "doubts_on_the_cross_section": "The coupling along the line is very weak, as it is where symmetry forbids it, so other vibrations, or a band just past the edge, may carry the capture.", "direct_multiphonon_cross_section_at_300_K_cm²": {"HSE06": 4.7e-24, "DD-r²SCAN": 2.4e-22, "HISS": 9.6e-23, "r²SCAN": "under 1e-24"}, "its_range_among_the_hybrids_in_decades": 1.7, "in_HSE06": {"coupling_eV_per_u½Å": 0.0004, "coupling_taken_at": "F_O–Sr_Hf(+1)", "Sommerfeld_factor_at_300_K": 1.0, "coefficient_at_300_K_cm³_per_s": 3.1e-17, "cross_section_cm²": {"150 K": "under 1e-24", "450 K": 2.4e-22}, "its_activation_energy_near_300_K_eV": 0.29}}, "agreement_between_methods": {"the_level_lies": {"in the gap's lower half": "HSE06, DD-r²SCAN and HISS", "outside the gap": "r²SCAN"}, "the_lower_barrier_on_the_curves_is": {"the electron's": "HSE06, DD-r²SCAN, HISS and r²SCAN"}, "the_electron's_capture_is": {"inverted": "HSE06, DD-r²SCAN, HISS and r²SCAN"}, "the_hole's_capture_is": {"not inverted": "HSE06, DD-r²SCAN, HISS and r²SCAN"}, "range_of_λ_among_the_hybrids_as_percent_of_its_mean": 21}, "atoms_in_HSE06": {"orbital_that_takes_the_carrier": "By Löwdin's projections at x = 0.4 and one k-point, which can make like atoms differ, it has 43% on O2 (mostly p) and 43% on O1 (mostly p), and 2% on the half of the atoms that is furthest from the defect.", "bonds_and_near_distances_that_change_most_Å_from_+1_to_0": ["O1–O2 1.461 → 2.087", "O1–Sr1 2.736 → 2.361", "Hf2–O2 2.674 → 2.420", "O1–Hf5 2.867 → 3.073", "Hf6–O2 2.345 → 2.188", "O9–Hf2 2.003 → 2.108"], "columns": "atom | place at x = 0, in Å from the defect's middle | move to x = 1, in Å | moments at x = 0 and 1, in μB | Bader charges likewise", "nearest_atoms": ["O1 | 1.19 -1.03 0.56 | -0.43 0.23 -0.24 | 0.00 0.53 | -0.76 -1.03", "F1 | -0.19 1.88 -0.74 | -0.02 0.02 0.01 | 0.00 0.00 | -0.81 -0.81", "Sr1 | -1.27 -0.01 -0.06 | -0.13 0.08 0.02 | 0.00 0.03 | 1.64 1.61", "O2 | 2.49 -1.14 1.23 | 0.11 -0.14 -0.02 | 0.00 0.38 | -0.75 -1.17", "Hf1 | 1.57 2.93 -0.44 | 0.00 -0.01 -0.01 | 0.00 0.00 | 2.77 2.77", "Hf2 | 1.47 -2.65 -0.73 | 0.02 0.15 0.16 | 0.00 0.00 | 2.74 2.76", "Hf3 | 0.97 -0.07 2.43 | 0.04 -0.07 -0.14 | 0.00 0.00 | 2.73 2.74", "Hf4 | -1.05 2.45 -2.71 | 0.00 -0.01 0.00 | 0.00 0.00 | 2.78 2.78", "O3 | -2.26 -1.40 -1.58 | 0.01 0.00 -0.01 | 0.00 0.00 | -1.40 -1.40", "O4 | -0.64 0.94 2.02 | 0.00 -0.01 0.03 | 0.00 0.00 | -1.35 -1.35", "O5 | -2.65 -1.46 1.22 | -0.03 0.00 0.01 | 0.00 0.00 | -1.40 -1.40", "O6 | 0.71 3.50 -2.33 | 0.00 -0.01 -0.01 | 0.00 0.00 | -1.36 -1.37", "O7 | -2.56 1.34 -1.75 | -0.04 0.02 -0.02 | 0.00 0.00 | -1.40 -1.40", "O8 | -3.08 1.39 1.04 | -0.04 0.03 0.02 | 0.00 0.01 | -1.40 -1.40", "Hf5 | 3.66 0.29 -0.07 | -0.03 -0.04 0.03 | 0.00 0.00 | 2.77 2.77", "Hf6 | 3.23 -2.85 2.64 | 0.00 0.03 -0.03 | 0.00 0.02 | 2.76 2.77", "O9 | 2.58 -3.98 -1.73 | -0.03 0.05 0.04 | 0.00 0.00 | -1.40 -1.41"]}, "curves_in_HSE06": {"columns": "x | Q in u½Å | the cell's energy in eV above its own minimum, of F_O–Sr_Hf(+1) | of F_O–Sr_Hf(0). Brackets mark a point that the curve leaves out, as one charge's electrons are changing their state there or before it, and a dash one that wasn't obtained.", "points": ["-0.54 | -2.74 | 2.648 | –", "-0.42 | -2.14 | 1.443 | –", "-0.30 | -1.51 | 0.635 | –", "-0.18 | -0.93 | 0.217 | (4.927)", "0.00 | 0.00 | 0.000 | 4.010", "0.20 | 1.02 | 0.183 | 2.429", "0.40 | 2.03 | 0.610 | 1.249", "0.60 | 3.05 | 1.118 | 0.507", "0.80 | 4.06 | 1.542 | 0.117", "1.00 | 5.08 | (1.781) | 0.000", "1.22 | 6.17 | (1.915) | 0.115", "1.50 | 7.61 | (2.108) | 0.560", "1.82 | 9.24 | – | 1.402", "2.12 | 10.77 | – | 2.707"]}, "host_crystal": {"primitive_cell_Å": ["5.1136 0.0000 -0.0068", "0.0000 5.1816 0.0000", "-0.8647 0.0000 5.2237"], "supercell_matrix": [[-1, 2, -1], [1, 2, 1], [2, -1, -1]], "nearest_image_Å": 12.4, "means_over_directions_in_r²SCAN": {"optical_permittivity": 4.55, "static_permittivity": 17.6, "mean_longitudinal_optical_phonon_meV": 83}, "masses_of_one_band_and_valley_in_HSE06": {"electron": {"density_of_states": 1.6, "harmonic_mean": 1.3}, "hole": {"density_of_states": 3.1, "harmonic_mean": 2.7}}}, "notes_on_the_results": {"notes_with_values_in_HSE06_unless_they_name_another_method": ["This F_O–Sr_Hf(+1) lies 0.18 eV above the lowest that was found at that charge, and so is metastable. The level between the two charges' lowest states is at 1.16 eV from the valence band's edge.", "At the other charge's structure F_O–Sr_Hf(+1) has a lower electronic state than the one whose values are given: by 0.75 eV in HSE06 (net spin 0 μB), 0.89 eV in DD-r²SCAN (net spin 0 μB) and 0.46 eV in r²SCAN (net spin 2 μB).", "F_O–Sr_Hf(0) is never the lowest charge (a negative U), by at least 0.11 eV: +1 and -1 are equal at 1.05 eV from the valence band's edge.", "In HSE06 the relaxation energy of F_O–Sr_Hf(+1) is from a calculated point that the curves leave out, where the carrier has partly spread. The extended curve passes above it, at 2.28 eV, since the spreading lowers that point and the extension can overshoot.", "In DD-r²SCAN the relaxation energy of F_O–Sr_Hf(+1) is from a calculated point that the curves leave out, where the carrier has partly spread. The extended curve passes above it, at 2.45 eV, since the spreading lowers that point and the extension can overshoot.", "In r²SCAN the level lies outside the gap, so one of the two charges would give up its carrier to a band.", "In r²SCAN the relaxation energy of F_O–Sr_Hf(+1) is from a calculated point that the curves leave out, where the carrier has partly spread. The extended curve passes above it, at 1.00 eV, since the spreading lowers that point and the extension can overshoot."]}, "run_times": ["HSE06 relaxation and search for lower electronic states in our DFT code, 4 runs (144 atoms): 29 to 70 s each on one H100.", "HSE06 in our DFT code: both charges' relaxations, the points of both curves, and the searches for lower electronic states (144 atoms): 294 s on one H100.", "HSE06 relaxation of the perfect supercell, and band edges in the primitive cell, in our DFT code (144 atoms): 19 s on one H200.", "HSE06 electron–phonon couplings with the band edges in our DFT code (144 atoms): 66 s on one H100.", "DD-r²SCAN in our DFT code: both charges' relaxations, the points of both curves, and the searches for lower electronic states (144 atoms): 387 s on one H100.", "DD-r²SCAN relaxation of the perfect supercell, and band edges in the primitive cell, in our DFT code (144 atoms): 26 s on one H200.", "HISS in our DFT code: both charges' relaxations, the points of both curves, and the searches for lower electronic states (144 atoms): 343 s on one H100.", "HISS relaxation of the perfect supercell, and band edges in the primitive cell, in our DFT code (144 atoms): 49 s on one H200.", "r²SCAN in our DFT code: both charges' relaxations, the points of both curves, and the searches for lower electronic states (144 atoms): 1,674 s on 32 vCPUs (AMD EPYC 9755).", "r²SCAN relaxation of the perfect supercell, and band edges in the primitive cell, in our DFT code (144 atoms): 21 s on 32 vCPUs (AMD EPYC)."]}